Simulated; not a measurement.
{"formula": "TmRhIn", "space_group": "P-62m", "property": "plasma frequency and Fermi velocity", "method": {"name": "r²SCAN", "program": "Our DFT code and BoltzTraP2 26.3.1", "known_error": "In our tests on 28 metals, its plasma frequencies missed the measured ones by 13% in the median and were mostly too high, most of all in the magnets Fe and FeSn, at 1.7 and 2.6 times the measured."}, "notes": ["BoltzTraP2 interpolated the bands from 1600 irreducible k-points. The sums over the Fermi surface are at 300 K, without spin–orbit coupling. The plasma frequency is Drude's, unscreened. All electrons are taken to have one mean free path λ, which isn't calculated. Correlations that make electrons heavier are left out.", "The remaining notes are on the crystal's structure and ground state.", "A real form can lie above another if it is made at high pressure or temperature. DFT can also misrank two forms, as r²SCAN puts rutile above anatase, and hcp Co above bcc.", "Tm is calculated as trivalent, with its 4f electrons held in the core, so their moment and levels are left out. Its PAW file is pslibrary's, regenerated with an added f projector that was set by agreement with VASP."], "caution": "The crystal's structure or ground state is in some doubt; see the notes after the results.", "structure": {"cell": {"a": 7.453, "c": 3.817}, "sites": [["Tm", "3f", 0.4054, 0, 0], ["Rh", "1a", 0, 0, 0], ["Rh", "2d", "1/3", "2/3", 0.5], ["In", "3g", 0.7404, 0, 0.5]], "relaxed_in": "r²SCAN", "starting_structure": "a measured one from the Crystallography Open Database"}, "values": {"plasma_frequency_eV": 3.29, "rms_fermi_velocity_1e5_m_per_s": 3.89, "resistivity_times_mean_free_path_1e-16_ohm_m2": 19.3, "lowest_plasma_frequency_eV": 2.8, "highest_plasma_frequency_eV": 4.09, "resistivity_times_mean_free_path_along_best_axis_1e-16_ohm_m2": 12.8, "resistivity_times_mean_free_path_along_worst_axis_1e-16_ohm_m2": 25.7}, "ground_state": {"method": "r²SCAN", "program": "our DFT code", "energy_above_hull_meV_per_atom": 8, "magnetic_order_without_4f_moments": "none"}, "notes_on_the_results": {"notes": ["The plasma frequency is 2.80 eV in the ab plane and 4.09 along c, with a root mean square of 3.29. On their own k-mesh, these sums have 0.56 states per eV and atom at the Fermi level.", "The resistivity times λ is 25.7 × 10⁻¹⁶ Ω m² in the ab plane and 12.8 along c, with a harmonic mean of 19.3.", "The remaining notes are on the crystal's structure and ground state.", "The crystal lies 8 meV per atom above another structure of this formula, one built by analogy with a form of LuRhIn, in space group Pnma."]}, "run_times": {"this_property": ["Our DFT code, r²SCAN single point with band energies, 2 runs (9 atoms, 270 k-points): 26 s (bands at 56 k-points) and 34 s (bands at 108 k-points) on 4 vCPUs (AMD EPYC).", "Our DFT code, r²SCAN single point with band energies, 7 runs (9 atoms, 270 k-points): from 18 s (bands at 260 k-points) to 67 s (bands at 1,600 k-points) on 16 vCPUs (AMD EPYC), summing to 3.5 min.", "BoltzTraP2, band interpolation and Boltzmann transport, 5 runs (9 atoms, 6 bands): from 6 s (56 irreducible k-points) to 27 s (1,600 irreducible k-points) on 4 vCPUs (AMD EPYC), summing to 54 s.", "Together these used 64 vCPU-minutes."]}}